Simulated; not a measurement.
{"formula": "Sr2Ru3O8", "space_group": "C2/m", "property": "effective masses", "method": {"name": "r²SCAN without spin–orbit coupling or phonons, as the bare bands' conductivity masses, averaged over each edge's carriers at 300 K", "program": "The DFT code and BoltzTraP2 26.3.1"}, "notes": ["A carrier's mass is the harmonic mean over directions.", "The distance to the next band is the least at one k-point, among the states within 0.1 eV of the edge.", "The masses are averaged over magnetic domains.", "The moments are held in their order, which a real crystal may have lost at 300 K. Another order, even of nearly the same energy, can halve or double a heavy mass.", "The remaining notes are on the crystal's structure and ground state.", "r²SCAN can choose the wrong magnetic order, or give one to a crystal that really has none."], "caution": "Some of these results are doubtful; see the notes after them.", "structure": {"cell": {"a": 11.507, "b": 6.346, "c": 5.272, "beta": 110.88}, "sites": [["Sr", "4i", 0.2804, 0, 0.8296], ["Ru", "2a", 0, 0, 0], ["Ru", "4h", 0, 0.2569, 0.5], ["O", "4i", 0.0929, 0, 0.4059], ["O", "4i", 0.3993, 0, 0.5289], ["O", "8j", 0.0982, 0.2154, 0.8869]], "relaxed_in": "r²SCAN", "starting_structure": "a calculated one, made by putting other elements into a structure from the Materials Project or the Crystallography Open Database and relaxing it with the learned potential PET-OMat"}, "values": {"electron_mass_mₑ": 8.8, "electron_masses_by_direction_mₑ": {"at 5° from c": 4.1, "along b": 20, "at 5° from the normal to the bc plane": 21}, "electron_density_of_states_mass_mₑ": 7.1, "effective_density_of_conduction_states_at_300_K_per_cm3": 4.7e+20, "distance_to_the_next_conduction_band_of_its_spin_eV": 0.09, "hole_mass_mₑ": 8.0, "hole_masses_by_direction_mₑ": {"along b": 6.1, "at 9° from c": 6.2, "at 9° from the normal to the bc plane": 21}, "hole_density_of_states_mass_mₑ": 9.4, "effective_density_of_valence_states_at_300_K_per_cm3": 7.3e+20, "distance_to_the_next_valence_band_of_its_spin_eV": 0.0}, "ground_state": {"method": "r²SCAN", "program": "dft", "energy_above_hull_meV_per_atom": 39, "magnetic_order": "antiferromagnetic"}, "notes_on_the_results": {"notes": ["The gap of these bands, 0.50 eV, is well under HSE06's, 1.90, but HSE06 can overstate the gaps of such compounds, so either may be the nearer.", "The real crystal may be a metal, without these band edges.", "The magnetic cell is twice as large as the crystal's primitive cell. That folds the bands, so the next band can be the same one, brought from another wavevector.", "The remaining notes are on the crystal's structure and ground state.", "Without a U, the gap in r²SCAN of a compound with moments on an open d shell can be several times too narrow.", "The ground state leaves out spin–orbit coupling, which is strong on Ru, and can change or remove the moments, and with them the order and any gap."], "on_the_method": {"known_error": "We have no test on magnets or on bands as narrow as its electrons' and holes', whose masses depend strongly on the functional, and whose real carriers often hop as small polarons."}}, "run_times": {"this_property": ["r²SCAN single point with band energies, 5 runs (26 atoms, 120 k-points, spin-polarised): from 35 s (bands at 85 k-points) to 2.3 min (bands at 320 k-points) on 16 vCPUs (AMD EPYC), summing to 7.3 min.", "BoltzTraP2, band interpolation and Boltzmann transport (26 atoms, 16 bands, 534 irreducible k-points): 8 s on 4 vCPUs (AMD EPYC).", "Together these used 2.0 vCPU-hours."]}}